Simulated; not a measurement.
{"material": "Sc on diamond(111)", "family": "contacts to diamond", "design": {"semiconductor": "diamond", "face": "(111)", "contact": "Sc", "termination": null}, "name": "Sc on diamond(111)", "semiconductor": "diamond", "semiconductor_face": "(111)", "contact": "Sc", "contact_structure": "hcp", "contact_space_group": "P6_3/mmc", "spin": "none, so any magnetic order is left out", "terminating_element": null, "segregated_element": null, "method": "Periodic cells of alternating semiconductor and contact, each with two interfaces and its own orientation of the contact, which takes the strain. The learned potential PET-MAD chose each cell's endings and arrangement. Our DFT code then relaxed all but the semiconductor's middle in r²SCAN (PAW, 480 eV). A barrier joins r²SCAN's Fermi level to the bulk's HSE06 band edges through the electrostatic potential in that middle, with spin–orbit coupling in the valence edge. It and the interface energy are means of the cell's two interfaces. The interface energy is against the bulk semiconductor and the strained contact, whose strain energy is the learned potential's, at the chemical potentials given, which are in the middle of any range that is left free, and against the pure element for any added atoms. That with no reservoir has each cell at the potentials that favour it least, of those that the two crystals allow. A relaxation has settled once its forces are under 0.12 eV/Å and the next step promises under 0.03 eV, or once they are under 0.35 eV/Å and two steps have gained under 0.03 eV.", "check_against_measurements": {"summary": "This method failed its comparison with measurements on such contacts. Against published hole barriers of 38 contacts on bare or terminated diamond, it was 0.62 eV off (root mean square), and 0.31 eV too high on average. The difference between two contacts or terminations was 0.66 eV off, which ties with the 0.67 eV of predicting none. Compounds and interface energies are unchecked. That comparison came before terminated faces were made to keep their order, and a rerun of most of those cases was no better. The calculated gap is 5.30 eV, against a measured 5.47 (as quoted by Baumann and Nemanich, Journal of Applied Physics 83, 2072, 1998). So these values are this method's, and aren't known to be a real contact's.", "properties": {}}, "notes": ["with one cell, the barrier is that of the arrangement found, and another search could give a different one", "every interface is clean and at 0 K; the search lets the outer 3 to 4 Å of each crystal mix, which for a reactive metal can take up most or all of the contact, as that may be only 11 Å thick", "the search is short and can miss the lowest arrangement, and the barriers have no image lowering or band bending", "the k-mesh is shifted to leave out the zone's centre, so states at a band's very edge aren't sampled; a negative barrier means that the Fermi level lies in the band, and its size is rough", "VASP supplied the band edges' small steps from the k-mesh to the true extrema, and the spin–orbit shift"], "electron_barrier_eV": 3.94, "hole_barrier_eV": 1.35, "hse06_band_gap_eV": 5.3, "interface_energy_J_per_m2": 1.37, "interface_energy_with_no_reservoir_J_per_m2": 1.37, "values_are": "means over the cells", "cells_without_a_result": 0, "barrier_standard_error_eV": 0.14, "barrier_standard_error_is": "from the 0.14 eV by which such a contact's cells usually scatter", "chemical_potentials_against_the_elements_eV": {"C": 0.0, "Sc": 0.0}, "cells": [{"contact_face": "(0001)", "contact_strains_percent": [0.1, 0.1], "area_angstrom2": 38.4, "formula": "C140Sc24", "electron_barrier_eV": 3.94, "hole_barrier_eV": 1.35, "interface_energy_J_per_m2": 1.37, "k_mesh": [6, 6, 1], "largest_force_eV_per_angstrom": 0.307, "relaxation_settled": true, "thickest_mixed_layer_angstrom": 0.0, "contact_atoms": 24, "contact_atoms_over_3.6_angstrom_from_the_semiconductors": 16, "structure_from_the_learned_potential": {"lattice_angstrom": [[-1.259, 6.541, 0.0], [-5.035, -4.361, 0.0], [1.416, -1.547, 36.055]], "species": ["Sc", "Sc", "Sc", "Sc", "Sc", "Sc", "Sc", "Sc", "C", "C", "C", "C", "C", "C", "C", "C", "C", "C", "C", "C", "C", "C", "C", "C", "C", "C", "C", "C", "C", "C", "C", "C", "C", "C", "C", "C", "C", "C", "C", "C", "C", "C", "C", "C", "C", "C", "C", "C", "C", "C", "C", "C", "C", "C", "C", "C", "C", "C", "C", "C", "C", "C", "C", "C", "C", "C", "C", "C", "C", "C", "C", "C", "C", "C", "C", "C", "C", "C", "C", "C", "C", "C", "C", "C", "C", "C", "C", "C", "C", "C", "C", "C", "C", "C", "C", "C", "C", "C", "C", "C", "C", "C", "C", "C", "C", "C", "C", "C", "C", "C", "C", "C", "C", "C", "C", "C", "C", "C", "C", "C", "C", "C", "C", "C", "C", "C", "C", "C", "C", "C", "C", "C", "C", "C", "C", "C", "C", "C", "C", "C", "C", "C", "C", "C", "C", "C", "C", "C", "Sc", "Sc", "Sc", "Sc", "Sc", "Sc", "Sc", "Sc", "Sc", "Sc", "Sc", "Sc", "Sc", "Sc", "Sc", "Sc"], "cartesian_positions_angstrom": [[-5.144, 3.029, -15.146], [-4.498, -0.362, -15.1], [-2.058, 1.962, -15.091], [-2.544, 5.246, -15.078], [-3.985, 1.207, -12.438], [-2.83, -1.849, -12.413], [-0.77, 0.676, -12.422], [-1.253, 3.636, -12.299], [-2.516, 0.0, -10.596], [-2.528, 4.365, -10.537], [-5.019, 0.011, -10.542], [-1.25, 2.166, -10.54], [-6.267, 2.165, -10.51], [-3.772, 2.211, -10.51], [-3.802, -2.194, -10.502], [-1.252, 0.721, -10.057], [-3.77, 0.734, -10.059], [-2.52, -1.454, -10.054], [-1.254, 5.092, -10.041], [-2.516, 2.903, -10.039], [-5.029, -1.454, -10.036], [-5.032, 2.906, -10.021], [-1.259, 0.723, -8.477], [-2.518, -1.454, -8.476], [-3.779, 0.726, -8.477], [-1.262, 5.074, -8.468], [-5.035, 2.904, -8.458], [-2.507, 2.91, -8.466], [-5.043, -1.446, -8.466], [-5.036, -2.906, -7.966], [-1.258, -0.728, -7.968], [-2.519, 1.451, -7.974], [-3.774, 3.631, -7.963], [-5.041, 1.449, -7.96], [-3.775, -0.729, -7.969], [-1.258, 3.632, -7.949], [-5.043, -2.904, -6.422], [-1.26, -0.731, -6.419], [-2.523, 1.45, -6.425], [-3.776, 3.639, -6.417], [-5.035, 1.446, -6.414], [-1.26, 3.631, -6.409], [-3.774, -0.726, -6.42], [-3.781, -2.18, -5.91], [-3.779, 2.182, -5.909], [-6.296, 2.182, -5.913], [-1.266, 2.176, -5.906], [-2.517, 4.359, -5.901], [-2.515, -0.001, -5.904], [-5.034, -0.006, -5.901], [-3.782, -2.18, -4.37], [-3.777, 2.184, -4.368], [0.003, 0.002, -4.372], [-1.259, 2.178, -4.368], [-5.037, 0.004, -4.362], [-2.522, 4.359, -4.363], [-2.52, -0.002, -4.362], [-5.039, -1.452, -3.854], [-1.264, 5.09, -3.854], [-3.777, 0.731, -3.853], [-5.035, 2.91, -3.854], [-1.258, 0.725, -3.855], [-2.516, 2.904, -3.853], [-2.523, -1.458, -3.853], [-5.036, -1.454, -2.313], [-1.259, 5.088, -2.313], [-3.777, 0.727, -2.313], [-5.036, 2.907, -2.313], [-1.259, 0.727, -2.313], [-2.518, 2.907, -2.313], [-2.518, -1.454, -2.313], [-3.777, -0.727, -1.799], [-5.036, 1.454, -1.799], [-2.518, 1.454, -1.799], [-3.777, 3.634, -1.799], [-5.036, -2.907, -1.799], [-1.259, 3.634, -1.799], [-1.259, -0.727, -1.799], [-3.777, -0.727, -0.257], [-5.036, 1.454, -0.257], [-2.518, 1.454, -0.257], [-3.777, 3.634, -0.257], [-5.036, -2.907, -0.257], [-1.259, 3.634, -0.257], [-1.259, -0.727, -0.257], [-2.518, 0.0, 0.257], [-3.777, 2.18, 0.257], [-1.259, 2.18, 0.257], [-2.518, 4.361, 0.257], [-3.777, -2.18, 0.257], [-5.036, 0.0, 0.257], [-1.259, 6.541, 0.257], [-2.518, 0.0, 1.799], [-3.777, 2.18, 1.799], [-1.259, 2.18, 1.799], [-2.518, 4.361, 1.799], [-3.777, -2.18, 1.799], [-5.036, 0.0, 1.799], [-1.259, 6.541, 1.799], [-1.259, 0.727, 2.313], [-2.518, 2.907, 2.313], [-5.036, -1.454, 2.313], [-1.259, 5.088, 2.313], [-2.518, -1.454, 2.313], [-3.777, 0.727, 2.313], [-5.036, 2.907, 2.313], [-1.26, 0.724, 3.854], [-2.513, 2.906, 3.854], [-5.031, -1.456, 3.854], [-1.254, 5.094, 3.855], [-2.513, -1.455, 3.859], [-3.775, 0.724, 3.854], [-5.034, 2.914, 3.851], [-1.254, -0.726, 4.373], [-5.036, -2.91, 4.367], [-2.519, 1.454, 4.367], [-1.254, 3.637, 4.362], [-5.028, 1.462, 4.36], [-3.772, 3.63, 4.366], [-3.773, -0.73, 4.368], [-1.265, 3.632, 5.904], [-1.259, -0.725, 5.914], [-2.519, 1.451, 5.908], [-5.036, -2.904, 5.914], [-3.785, -0.729, 5.912], [-5.039, 1.45, 5.907], [-3.775, 3.628, 5.913], [-1.26, 2.186, 6.413], [-2.524, -0.003, 6.403], [-2.515, 4.359, 6.409], [-3.77, -2.186, 6.42], [-5.05, -0.002, 6.414], [-3.782, 2.172, 6.424], [0.003, 0.007, 6.421], [-2.526, 0.001, 7.965], [-1.269, 2.177, 7.985], [-2.533, 4.361, 7.981], [-5.041, -0.0, 7.987], [-3.789, -2.18, 8.003], [-0.016, 0.002, 8.002], [-3.79, 2.178, 8.009], [-2.507, -1.444, 8.45], [-1.292, 0.742, 8.45], [-3.787, 0.699, 8.453], [-5.033, -1.461, 8.489], [-2.538, 2.897, 8.489], [-1.274, 5.099, 8.484], [-5.049, 2.907, 8.539], [-1.244, 3.628, 10.235], [-0.527, 0.046, 10.371], [-3.471, -1.812, 10.388], [-3.594, 1.722, 10.391], [-5.519, 1.078, 13.01], [-5.044, -2.255, 13.02], [-3.074, 3.373, 13.038], [-2.472, -0.001, 13.116], [-0.572, 0.353, 15.671], [-3.106, -1.81, 15.676], [-1.191, 3.645, 15.655], [-3.705, 1.478, 15.672], [-5.607, 1.114, 18.33], [-3.07, 3.274, 18.326], [-4.979, -2.178, 18.335], [-2.474, -0.005, 18.324]]}, "structure_relaxed_in_r2scan": {"lattice_angstrom": [[-1.259, 6.541, 0.0], [-5.035, -4.361, 0.0], [1.314, -1.512, 35.875]], "species": ["Sc", "Sc", "Sc", "Sc", "Sc", "Sc", "Sc", "Sc", "C", "C", "C", "C", "C", "C", "C", "C", "C", "C", "C", "C", "C", "C", "C", "C", "C", "C", "C", "C", "C", "C", "C", "C", "C", "C", "C", "C", "C", "C", "C", "C", "C", "C", "C", "C", "C", "C", "C", "C", "C", "C", "C", "C", "C", "C", "C", "C", "C", "C", "C", "C", "C", "C", "C", "C", "C", "C", "C", "C", "C", "C", "C", "C", "C", "C", "C", "C", "C", "C", "C", "C", "C", "C", "C", "C", "C", "C", "C", "C", "C", "C", "C", "C", "C", "C", "C", "C", "C", "C", "C", "C", "C", "C", "C", "C", "C", "C", "C", "C", "C", "C", "C", "C", "C", "C", "C", "C", "C", "C", "C", "C", "C", "C", "C", "C", "C", "C", "C", "C", "C", "C", "C", "C", "C", "C", "C", "C", "C", "C", "C", "C", "C", "C", "C", "C", "C", "C", "C", "C", "Sc", "Sc", "Sc", "Sc", "Sc", "Sc", "Sc", "Sc", "Sc", "Sc", "Sc", "Sc", "Sc", "Sc", "Sc", "Sc"], "cartesian_positions_angstrom": [[-5.041, 2.938, -15.128], [-4.433, -0.421, -15.065], [-1.997, 1.863, -15.068], [-2.483, 5.169, -15.061], [-3.953, 1.204, -12.401], [-2.842, -1.78, -12.398], [-0.775, 0.672, -12.394], [-1.278, 3.654, -12.211], [-2.52, 0.005, -10.581], [-2.544, 4.375, -10.533], [-5.016, 0.012, -10.538], [-1.26, 2.162, -10.536], [-6.263, 2.156, -10.506], [-3.769, 2.22, -10.504], [-3.816, -2.196, -10.507], [-1.257, 0.716, -10.056], [-3.769, 0.738, -10.057], [-2.534, -1.447, -10.055], [-1.26, 5.09, -10.047], [-2.521, 2.908, -10.044], [-5.036, -1.453, -10.046], [-5.034, 2.906, -10.026], [-1.254, 0.723, -8.478], [-2.524, -1.45, -8.48], [-3.776, 0.734, -8.482], [-1.254, 5.079, -8.474], [-5.037, 2.914, -8.465], [-2.516, 2.909, -8.472], [-5.044, -1.447, -8.473], [-5.037, -2.903, -7.965], [-1.257, -0.731, -7.979], [-2.515, 1.451, -7.974], [-3.776, 3.638, -7.967], [-5.035, 1.459, -7.969], [-3.78, -0.722, -7.979], [-1.264, 3.633, -7.967], [-5.043, -2.904, -6.418], [-1.26, -0.723, -6.426], [-2.514, 1.457, -6.422], [-3.774, 3.637, -6.421], [-5.034, 1.451, -6.421], [-1.262, 3.635, -6.423], [-3.778, -0.729, -6.427], [-3.777, -2.182, -5.912], [-3.776, 2.181, -5.911], [-6.294, 2.181, -5.912], [-1.26, 2.186, -5.902], [-2.517, 4.367, -5.912], [-2.521, 0.001, -5.921], [-5.036, -0.003, -5.911], [-3.776, -2.18, -4.368], [-3.776, 2.18, -4.367], [-0.004, -0.002, -4.367], [-1.26, 2.183, -4.361], [-5.033, 0.002, -4.369], [-2.52, 4.364, -4.37], [-2.517, -0.001, -4.378], [-5.033, -1.451, -3.854], [-1.259, 5.085, -3.855], [-3.772, 0.725, -3.855], [-5.037, 2.906, -3.857], [-1.262, 0.727, -3.855], [-2.519, 2.911, -3.854], [-2.518, -1.451, -3.854], [-5.036, -1.454, -2.313], [-1.259, 5.088, -2.313], [-3.777, 0.727, -2.313], [-5.036, 2.907, -2.313], [-1.259, 0.727, -2.313], [-2.518, 2.907, -2.313], [-2.518, -1.454, -2.313], [-3.777, -0.727, -1.799], [-5.036, 1.454, -1.799], [-2.518, 1.454, -1.799], [-3.777, 3.634, -1.799], [-5.036, -2.907, -1.799], [-1.259, 3.634, -1.799], [-1.259, -0.727, -1.799], [-3.777, -0.727, -0.257], [-5.036, 1.454, -0.257], [-2.518, 1.454, -0.257], [-3.777, 3.634, -0.257], [-5.036, -2.907, -0.257], [-1.259, 3.634, -0.257], [-1.259, -0.727, -0.257], [-2.518, 0.0, 0.257], [-3.777, 2.18, 0.257], [-1.259, 2.18, 0.257], [-2.518, 4.361, 0.257], [-3.777, -2.18, 0.257], [-5.036, 0.0, 0.257], [-1.259, 6.541, 0.257], [-2.518, 0.0, 1.799], [-3.777, 2.18, 1.799], [-1.259, 2.18, 1.799], [-2.518, 4.361, 1.799], [-3.777, -2.18, 1.799], [-5.036, 0.0, 1.799], [-1.259, 6.541, 1.799], [-1.259, 0.727, 2.313], [-2.518, 2.907, 2.313], [-5.036, -1.454, 2.313], [-1.259, 5.088, 2.313], [-2.518, -1.454, 2.313], [-3.777, 0.727, 2.313], [-5.036, 2.907, 2.313], [-1.259, 0.725, 3.858], [-2.526, 2.907, 3.854], [-5.037, -1.455, 3.856], [-1.259, 5.088, 3.855], [-2.521, -1.454, 3.858], [-3.778, 0.729, 3.856], [-5.039, 2.904, 3.854], [-1.258, -0.73, 4.368], [-5.034, -2.908, 4.369], [-2.519, 1.456, 4.367], [-1.263, 3.632, 4.362], [-5.036, 1.454, 4.37], [-3.784, 3.632, 4.367], [-3.779, -0.726, 4.367], [-1.263, 3.638, 5.906], [-1.264, -0.729, 5.916], [-2.518, 1.453, 5.913], [-5.04, -2.906, 5.921], [-3.782, -0.729, 5.914], [-5.042, 1.453, 5.92], [-3.78, 3.629, 5.918], [-1.262, 2.192, 6.417], [-2.522, -0.0, 6.41], [-2.518, 4.354, 6.418], [-3.775, -2.185, 6.423], [-5.045, -0.003, 6.417], [-3.781, 2.173, 6.423], [-0.006, 0.003, 6.423], [-2.528, -0.002, 7.97], [-1.267, 2.179, 7.991], [-2.529, 4.361, 7.991], [-5.042, -0.002, 7.988], [-3.775, -2.184, 7.998], [-0.011, 0.006, 8.0], [-3.792, 2.17, 8.0], [-2.491, -1.44, 8.45], [-1.298, 0.75, 8.447], [-3.794, 0.686, 8.447], [-5.023, -1.466, 8.482], [-2.545, 2.896, 8.482], [-1.268, 5.104, 8.481], [-5.044, 2.904, 8.521], [-1.254, 3.622, 10.158], [-0.49, 0.064, 10.338], [-3.465, -1.838, 10.341], [-3.614, 1.712, 10.342], [-5.56, 1.059, 13.017], [-5.073, -2.246, 13.01], [-3.125, 3.347, 13.006], [-2.515, -0.014, 13.073], [-0.6, 0.342, 15.603], [-3.145, -1.818, 15.596], [-1.21, 3.643, 15.624], [-3.728, 1.483, 15.636], [-5.64, 1.073, 18.222], [-3.096, 3.234, 18.229], [-5.031, -2.227, 18.199], [-2.513, -0.068, 18.189]]}}], "run_times": ["structure search with the learned potential PET-MAD (164 atoms): 1,281 s on 16 vCPUs (AMD EPYC).", "r²SCAN relaxation in our DFT code (164 atoms): 143 s on 16 vCPUs (AMD EPYC).", "r²SCAN single point in our DFT code (164 atoms): 457 s on 16 vCPUs (AMD EPYC)."]}